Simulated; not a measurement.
{"material": "amorphous Si₆₇C₃₃ at 2.376 g/cm³", "nominal_atomic_percent": {"C": 33.0, "Si": 67.0}, "how_its_cells_were_made": "Learned potentials (NEPs) cooled 6 melts of about 100 atoms (starting temperature 3100 to 3600 K) at 28 to 120 K/ps, at the stated density. Of several coolings of each, the amorphous one of lowest energy was annealed by the learned potential PET-MAD. The amorphous ones were 6 from the NEP fitted to PBEsol. VASP, in r²SCAN+rVV10 without spin, then relaxed each glass's atoms at 0 K. Springs hindered gas molecules from forming while it was hot. The density is an input. So fast a quench leaves far more dangling bonds than a real film has, and the composition may really crystallise or unmix.", "cell": "Number 2 of 6. One cell's values scatter about the glass's.", "atoms_in_the_cell": {"C": 33, "Si": 67}, "structure": {"method": "A learned potential's quench, last relaxed in r²SCAN+rVV10 by our DFT code.", "cubic_cell_side_angstrom": 11.677, "positions_angstrom": {"C": [[6.48, 10.63, 1.27], [4.11, 10.0, 11.51], [11.57, 9.85, 4.28], [5.12, 2.73, 8.41], [7.79, 4.02, 6.07], [8.11, 1.59, 1.95], [1.35, 9.44, 10.59], [8.76, 0.13, 8.53], [9.03, 10.48, 2.92], [10.13, 4.71, 10.89], [11.11, 0.4, 6.56], [1.6, 2.31, 7.59], [3.76, 5.0, 0.16], [2.54, 7.2, 0.96], [5.73, 7.46, 0.71], [0.01, 11.26, 1.2], [3.05, 4.91, 8.68], [3.87, 7.39, 9.89], [10.88, 1.15, 3.53], [10.13, 2.85, 8.12], [8.99, 11.39, 11.47], [7.85, 2.66, 10.24], [4.68, 5.68, 2.95], [1.06, 6.15, 10.54], [8.52, 5.66, 8.34], [1.16, 2.96, 10.41], [6.38, 9.26, 10.02], [1.12, 3.99, 1.19], [3.01, 0.49, 9.54], [10.31, 2.2, 0.51], [6.07, 0.52, 10.21], [6.05, 5.2, 10.14], [11.55, 0.34, 9.71]], "Si": [[10.67, 10.25, 5.86], [5.82, 10.75, 11.2], [7.98, 8.27, 10.36], [6.0, 3.23, 10.13], [6.99, 6.33, 11.42], [9.97, 1.17, 5.17], [11.46, 5.66, 3.79], [9.43, 7.29, 8.81], [5.66, 11.43, 6.95], [8.46, 8.61, 3.06], [6.3, 0.0, 4.6], [1.79, 8.49, 2.05], [10.93, 6.25, 10.35], [1.42, 1.42, 9.32], [9.57, 4.54, 2.9], [6.01, 9.4, 8.16], [3.37, 3.31, 7.72], [8.77, 4.98, 0.68], [4.79, 2.22, 2.37], [5.16, 11.37, 2.49], [9.13, 3.92, 9.38], [1.34, 4.02, 3.06], [3.26, 10.34, 1.56], [11.18, 5.38, 6.07], [0.95, 7.23, 6.43], [1.97, 5.48, 0.46], [9.9, 2.2, 2.35], [4.8, 0.93, 9.0], [8.79, 5.62, 6.45], [4.96, 8.41, 10.95], [0.1, 3.69, 7.63], [11.43, 3.5, 11.61], [2.19, 7.69, 10.71], [7.56, 4.08, 4.21], [6.89, 2.05, 3.32], [4.71, 7.49, 8.13], [3.08, 6.13, 7.12], [11.1, 8.69, 7.62], [4.04, 4.37, 5.79], [8.94, 2.67, 6.57], [7.61, 7.47, 5.06], [3.73, 4.15, 3.49], [9.69, 9.67, 11.07], [7.91, 0.66, 10.05], [6.05, 3.96, 7.03], [10.68, 0.52, 11.54], [4.41, 3.2, 0.25], [1.39, 4.58, 9.43], [8.16, 11.43, 1.5], [6.57, 8.78, 1.81], [0.23, 9.51, 0.55], [1.02, 1.69, 3.69], [7.77, 0.7, 7.2], [10.86, 10.98, 2.95], [4.2, 5.56, 10.12], [2.14, 2.56, 0.32], [1.67, 0.48, 1.57], [4.27, 6.42, 1.34], [11.53, 10.07, 9.55], [6.58, 5.76, 8.45], [2.78, 10.66, 10.47], [10.39, 0.9, 8.32], [6.16, 5.93, 3.93], [8.57, 10.94, 4.74], [0.99, 1.32, 6.15], [8.44, 2.7, 0.37], [0.66, 8.2, 4.13]]}}, "density": {"method": "It's an input.", "g_per_cm3": 2.38}, "pressure": {"method": "The static pressure at that density, in r²SCAN+rVV10 by our DFT code.", "known_error": "It was within 1.5 GPa of VASP's in 19 films. It depends on the quench, and isn't a prediction of a deposited film's stress.", "gpa": -4.9}, "thermal_conductivity": {"method": "Calculated by the harmonic theory of Allen and Feldman, in r²SCAN+rVV10 without spin, by our plane-wave PAW DFT code. That relaxed the cell's atoms again at its volume, to 0.003 eV/Å, and found its force constants by perturbation theory, at 500 eV and the k-point (¼, ¼, ¼). They were interpolated to 4×4×4 wavevectors. The long-ranged forces of the Born charges are left out in this cell, where the filled and empty levels at that k-point, which may be a defect's, lie within 0.5 eV, and the levels there are smeared by 0.05 eV. A mode's diffusivity sums its couplings to the others by the heat flux, and we gave that sum's delta function a Gaussian's standard deviation of 1.4 meV, which is four spacings of the lower half of the modes. The modes have Bose–Einstein statistics, and the structure is frozen at every temperature. Anharmonicity, the long free paths of sound waves, any electrons' heat and a film's interfaces are left out.", "known_error": "It failed its check, and can read far too low. For 17 films of silicon nitride, silicon and carbon at room temperature, it gave a median 0.7 of the measured value, and 0.4 to 1.0 for eight in ten. It told them apart no better than one constant does. Hydrogenated silicon came out at a third of the measured value, and a bulk diamond-like carbon at under a tenth. Three carbon films read 0.8 to 1.5 at room temperature, and 0.4 to 0.9 at 100 K.", "cautions": ["Some of these results are doubtful; see the notes after them."], "at_300_k_w_per_m_k": 0.833, "along_x_y_and_z_at_300_k_w_per_m_k": [0.917, 0.809, 0.774], "by_temperature_w_per_m_k": {"100 K": 0.41, "150 K": 0.595, "200 K": 0.711, "250 K": 0.785, "300 K": 0.833, "400 K": 0.889, "500 K": 0.918, "600 K": 0.936}, "notes_on_the_results": {"cautions": ["In this cell, halving or doubling the Gaussian changes the value at 100 K by 18%."]}}, "run_times": ["r²SCAN+rVV10 relaxation, perturbation theory and Allen–Feldman sums in our DFT code (100 atoms): 576 s on 16 vCPUs (AMD EPYC)."]}